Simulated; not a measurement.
{"formula": "Na3Ca2AmO6", "space_group": "C2/m", "property": "effective masses", "method": {"name": "r²SCAN without spin–orbit coupling or phonons, as the bare bands' conductivity masses, averaged over each edge's carriers at 300 K", "program": "The DFT code and BoltzTraP2 26.3.1"}, "notes": ["A carrier's mass is the harmonic mean over directions.", "The distance to the next band is the least at one k-point, among the states within 0.1 eV of the edge.", "A density-of-states mass is that of one band with both spins which would hold as many carriers.", "The moments are held in their order, which a real crystal may have lost at 300 K. Another order, even of nearly the same energy, can halve or double a heavy mass.", "In reality an actinide's 5f bands are much changed by spin–orbit coupling and by correlation, which are left out, so the figures for any edge that is made of them are only a rough guide.", "Coordinates of k are in the reciprocal axes of the conventional cell.", "The remaining notes are on the crystal's structure and ground state.", "Nearly all the compounds of Am from which the hull is built are copies of like elements' compounds, so a missing competing phase is likelier than usual.", "A partly filled 5f shell has several states in r²SCAN, and a calculation can end in one that is up to 0.1 eV per atom above the lowest, with another gap and another ranking of the magnetic orders. In our tests against measurement, r²SCAN bound trivalent americium too weakly, by about 0.8 eV for each Am atom, and tetravalent by 0.4. So it can make americium divalent where it really isn't.", "r²SCAN puts the filled 5f levels of americium too high and the empty ones too low, so the real gap may be much wider than r²SCAN's, as it was by 1.5 to 2 eV in our tests of three dioxides.", "With spin–orbit coupling a gap in r²SCAN is usually too narrow, so it needn't be nearer the real one than the gap without.", "r²SCAN can choose the wrong magnetic order, or give one to a crystal that really has none."], "caution": "Some of these results are doubtful; see the notes after them.", "structure": {"cell": {"a": 5.871, "b": 10.167, "c": 5.814, "beta": 109.89}, "sites": [["Na", "2a", 0, 0, 0], ["Na", "4g", 0, 0.3336, 0], ["Ca", "4h", 0, 0.1669, 0.5], ["Am", "2d", 0, 0.5, 0.5], ["O", "4i", 0.2658, 0, 0.7123], ["O", "8j", 0.2264, 0.3464, 0.7186]], "relaxed_in": "r²SCAN", "starting_structure": "a guess, made by putting other elements into another crystal's structure, with its cell estimated from like compounds, by learned potentials and a fit to DFT's volumes"}, "values": {"electron_mass_mₑ": 5.7, "electron_masses_by_direction_mₑ": {"at 3° from [101]": 4.2, "along b": 6.0, "at 3° from [10−1]": 8.0}, "electron_density_of_states_mass_mₑ": 4.7, "effective_density_of_conduction_states_at_300_K_per_cm3": 2.6e+20, "conduction_bottom_at": "zone-boundary point k = (0, 1, 0)", "distance_to_the_next_conduction_band_of_its_spin_eV": 0.08, "distance_to_the_conduction_bottom_of_the_other_spin_eV": 1.65, "hole_mass_mₑ": 10, "hole_masses_by_direction_mₑ": {"along b": 6.2, "at 8° from a": 10, "at 8° from the normal to the ab plane": 33}, "hole_density_of_states_mass_mₑ": 12, "effective_density_of_valence_states_at_300_K_per_cm3": 1e+21, "valence_top_at": "near k = (0.17, 1, 0.4)", "distance_to_the_next_valence_band_of_its_spin_eV": 0.0, "distance_to_the_valence_top_of_the_other_spin_eV": 1.01}, "ground_state": {"method": "r²SCAN", "program": "dft", "energy_above_hull_meV_per_atom": 0, "magnetic_order": "ferromagnetic", "kind_of_order_is_decided_in_this_method": false}, "notes_on_the_results": {"notes": ["The valence band comes within 0.02 eV of its top at the zone-boundary point k = (0, 1, 0) too.", "The gap of these bands, 1.39 eV, is well under HSE06's, 2.97, so their edges may be other states than the real ones, or have other shapes.", "The remaining notes are on the crystal's structure and ground state.", "The ground state's moments on americium are the spins alone, without the orbital moments that spin–orbit coupling brings. The real moments on americium, and their order, may be quite different, or they may vanish.", "The magnetic order is undecided, since the lowest states are too close to rank with confidence.", "The gap depends on the order: in r²SCAN and on the same k-points, another state, with opposed spins and no net moment, has a gap that is 0.11 eV wider."], "on_the_method": {"known_error": "We have no test on magnets or on bands as narrow as its electrons' and holes', whose masses depend strongly on the functional, and whose real carriers often hop as small polarons."}}, "run_times": {"this_property": ["r²SCAN single point with band energies, 6 runs (12 atoms, 294 k-points, spin-polarised): from 15 s (bands at 94 k-points) to 66 s (bands at 320 k-points) on 16 vCPUs, summing to 4.1 min.", "BoltzTraP2, band interpolation and Boltzmann transport (12 atoms, 7 bands, 468 irreducible k-points): 11 s on 4 vCPUs (AMD EPYC).", "Together these used 67 vCPU-minutes."]}}